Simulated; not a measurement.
{"formula": "KSrCrBr6", "space_group": "P-31c", "property": "band gap", "method": {"name": "HSE06, without phonons or spin–orbit coupling", "program": "dft", "known_error": "In our tests on 44 magnetic insulators of 3d metals, HSE06 missed the measured gap, mostly an edge of absorption, by 0.7 eV on average, and was usually too wide."}, "notes": ["The least direct gap is taken within one spin.", "HSE06's band edges were sought on its k-mesh, at points where the ground state's bands lie at or near their edges, and where its own levels pointed to a narrower gap. So a place that symmetry doesn't fix is usually taken from those bands, and is only rough.", "Excitations within a partly filled d shell can absorb light far below this gap.", "Coordinates of k are in the reciprocal axes of the conventional cell.", "The remaining notes are on the crystal's structure and ground state.", "r²SCAN+U+rVV10 can choose the wrong magnetic order, or give one to a crystal that really has none."], "caution": "The crystal's structure or ground state is in some doubt; see the notes after the results.", "structure": {"cell": {"a": 7.347, "c": 12.895}, "sites": [["K", "2b", 0, 0, 0], ["Sr", "2c", "1/3", "2/3", 0.25], ["Cr", "2d", "2/3", "1/3", 0.25], ["Br", "12i", 0.0515, 0.3922, 0.6341]], "relaxed_in": "r²SCAN+U+rVV10 (U = 1 eV on Cr)", "starting_structure": "a calculated one from the Alexandria database"}, "values": {"band_gap_eV": 3.25, "gap_type": "indirect", "valence_top_at": "Γ", "conduction_bottom_at": "near k = (0.67, −0.33, 0.33)", "least_direct_gap_eV": 3.3, "least_direct_gap_at": "M", "sizes_of_the_largest_moments_within_atomic_spheres_μB": {"Cr": 2.94}}, "ground_state": {"method": "r²SCAN+U+rVV10", "program": "dft", "energy_above_hull_meV_per_atom": 62, "band_gap_eV": 2.36, "magnetic_order": "ferromagnetic", "kind_of_order_is_decided_in_this_method": false}, "notes_on_the_results": {"notes": ["Both edges belong to the majority spin.", "The remaining notes are on the crystal's structure and ground state.", "The magnetic order is undecided, since the lowest states are too close to rank with confidence. The spins lie 7.3 Å or more apart and hardly couple, so they would be paramagnetic at all but the lowest temperatures."]}, "run_times": {"this_property": ["HSE06 single point with band energies (18 atoms, 18 k-points, bands at 5 k-points, spin-polarised): 41 s on 16 vCPUs (AMD EPYC)."]}}